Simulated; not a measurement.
{"material": "amorphous Ga₂O₃ on AlGaAs₂", "family": "amorphous insulators on silicon, germanium and other cubic channels", "design": {"channel": "AlGaAs2", "host": "Ga", "guest": null, "share": 0.2, "nitrogen": 0}, "what": "one periodic stack of amorphous Ga₂O₃ and AlGaAs₂(001), with two interfaces", "formula": "Al24Ga86As40O105", "method": "A stack is periodic, with two abrupt interfaces on AlGaAs₂(001), and has no native oxide, interlayer, hydrogen or fixed charge. Both of the channel's faces end in Al and Ga. The insulator has just enough extra anions to take the electrons of the faces' cut bonds. The channel is an unstrained, ordered cell of eight atoms, and not a random alloy. The insulator was melted and quenched between the faces by the learned potential PET-MAD, with every mass set to 25 u, under restraints that keep the channel whole, its back bonds free of anions, the anions apart and the film unpolarised. Then r²SCAN relaxed it for up to about eight steps at one k-point, with the channel's inner planes held, and lined up the two sides by the potentials at their atoms. The insulator's edges are medians over 6 cells of the glass alone, which PET-MAD quenched and r²SCAN relaxed. They are from PBE0 with 1/ε∞ of exact exchange, in one snapshot of PET-MAD's zero-point and 300 K vibrations. The channel's edges are HSE06's at r²SCAN's lattice, with the valence edge raised as spin–orbit coupling raises r²SCAN's. The code is our DFT code, but for the channel's lattice and spin–orbit shift and the glass's ε∞, which are VASP's.", "check_against_measurements": {"summary": "This method failed its check, against internal photoemission from one group on 12 channels and photoemission from seven groups on silicon. Between channels, a change in the insulator's conduction edge over the channel's valence edge was 0.68 eV off (root mean square), where 0.5 was allowed and predicting no change gives 0.70. A change of insulator was 0.69 eV off for electrons, against 0.64, and 0.87 for holes, against 0.92. Without silica, both were about twice as far off as predicting no change. Against internal photoemission, the conduction edges of insulators other than silica lay 0.5 eV too low on silicon, on average, and 0.5 eV too high on germanium. Barriers for holes were 0.7 eV too high on average, and Al₂O₃'s and HfO₂'s on silicon 0.9 to 2.3 eV too high. Nine of the alloy channels weren't compared, SiGe among them. The channel's gap, which the barrier for electrons subtracts, is unchecked, as are the density, the permittivity and the bonds.", "properties": {}}, "caveats": ["The potential feels no long-range field, and it sets where the ions near the interface end up, and so the interface's dipole. Melting eight pairs again in r²SCAN moved their mean barriers by up to 0.7 eV, and the standard errors leave that out.", "A stack has a gap if r²SCAN gives it over 0.3 eV at its one k-point. The others are averaged in, and the mean is unsound if they are the majority.", "By our own rule, a cell is partly crystallised if its cations' strongest Bragg peak is over half a perfect crystal's. Glassy ones have 0.15 to 0.4 of it, and some lie between.", "The hybrid's gaps of these glasses can miss those of real films by about 2 eV either way. Silica's is 9.9 eV against a measured 8.9 (Afanas'ev and Stesmans, 2000)."], "this_stack": {"electron_barrier_ev": -1.411, "hole_barrier_ev": 4.361, "r2scan_gap_at_one_k_point_ev": 0.022}, "mean_of_all_stacks": {"electron_barrier_ev": -0.785, "hole_barrier_ev": 3.735, "percent_with_a_gap": 80.0}, "partly_crystallised": false, "strongest_bragg_peak_of_the_cations": 0.282, "mean_atom_of_the_channel_faces": {"bonds_to_insulator_anions": 2.188, "bonds_to_insulator_cations": 0.312, "bonds_along_the_face": 0.0, "share_with_under_four_bonds": 0.062}, "largest_force_left_ev_angstrom": 0.133, "quench_ps": 14.7, "structure_from_learned_potential": {"lattice_angstrom": [[11.347, 0.0, 0.0], [0.0, 11.347, 0.0], [0.0, 0.0, 33.897]], "sites_fractional": [["Al", 0.0522, 0.0275, 0.4229], ["Ga", 0.2414, 0.2424, 0.4113], ["Al", 0.0612, 0.5459, 0.432], ["Ga", 0.2492, 0.7588, 0.4117], ["Al", 0.4786, 0.9432, 0.438], ["Ga", 0.7388, 0.2288, 0.406], ["Al", 0.5746, 0.5113, 0.4393], ["Ga", 0.749, 0.7469, 0.4111], ["As", 0.1242, 0.3954, 0.3793], ["As", 0.3922, 0.1176, 0.3806], ["As", 0.1307, 0.8907, 0.3721], ["As", 0.3843, 0.6189, 0.3797], ["As", 0.6217, 0.3866, 0.3778], ["As", 0.8889, 0.1125, 0.3767], ["As", 0.6124, 0.8791, 0.3784], ["As", 0.8921, 0.6236, 0.3768], ["Al", 0.0031, 0.2567, 0.3368], ["Ga", 0.2624, 0.0108, 0.3344], ["Al", 0.0039, 0.7548, 0.3348], ["Ga", 0.2566, 0.5084, 0.336], ["Al", 0.4993, 0.2513, 0.3365], ["Ga", 0.7477, 0.9974, 0.3358], ["Al", 0.4953, 0.7476, 0.3358], ["Ga", 0.7568, 0.5065, 0.3357], ["As", 0.1246, 0.125, 0.2929], ["As", 0.3754, 0.375, 0.2929], ["As", 0.1246, 0.625, 0.2929], ["As", 0.3754, 0.875, 0.2929], ["As", 0.6246, 0.125, 0.2929], ["As", 0.8754, 0.375, 0.2929], ["As", 0.6246, 0.625, 0.2929], ["As", 0.8754, 0.875, 0.2929], ["Al", 0.0, 0.0, 0.2511], ["Ga", 0.25, 0.25, 0.2511], ["Al", 0.0, 0.5, 0.2511], ["Ga", 0.25, 0.75, 0.2511], ["Al", 0.5, 0.0, 0.2511], ["Ga", 0.75, 0.25, 0.2511], ["Al", 0.5, 0.5, 0.2511], ["Ga", 0.75, 0.75, 0.2511], ["As", 0.1246, 0.375, 0.2092], ["As", 0.3754, 0.125, 0.2092], ["As", 0.1246, 0.875, 0.2092], ["As", 0.3754, 0.625, 0.2092], ["As", 0.6246, 0.375, 0.2092], ["As", 0.8754, 0.125, 0.2092], ["As", 0.6246, 0.875, 0.2092], ["As", 0.8754, 0.625, 0.2092], ["Al", 0.0, 0.25, 0.1674], ["Ga", 0.25, 0.0, 0.1674], ["Al", 0.0, 0.75, 0.1674], ["Ga", 0.25, 0.5, 0.1674], ["Al", 0.5, 0.25, 0.1674], ["Ga", 0.75, 0.0, 0.1674], ["Al", 0.5, 0.75, 0.1674], ["Ga", 0.75, 0.5, 0.1674], ["As", 0.1246, 0.125, 0.1255], ["As", 0.3754, 0.375, 0.1255], ["As", 0.1246, 0.625, 0.1255], ["As", 0.3754, 0.875, 0.1255], ["As", 0.6246, 0.125, 0.1255], ["As", 0.8754, 0.375, 0.1255], ["As", 0.6246, 0.625, 0.1255], ["As", 0.8754, 0.875, 0.1255], ["Al", 0.0018, 0.9918, 0.0822], ["Ga", 0.2513, 0.254, 0.0834], ["Al", 0.0051, 0.4976, 0.0842], ["Ga", 0.2515, 0.7496, 0.0809], ["Al", 0.4982, 0.0009, 0.0814], ["Ga", 0.753, 0.2481, 0.0847], ["Al", 0.4988, 0.504, 0.081], ["Ga", 0.7445, 0.751, 0.0787], ["As", 0.1273, 0.3768, 0.0403], ["As", 0.3739, 0.1331, 0.0421], ["As", 0.1185, 0.8683, 0.0372], ["As", 0.3885, 0.6427, 0.0386], ["As", 0.6381, 0.3743, 0.0419], ["As", 0.8801, 0.1256, 0.0438], ["As", 0.6122, 0.8803, 0.0332], ["As", 0.8926, 0.6239, 0.0402], ["Al", 0.0143, 0.2333, 0.9994], ["Ga", 0.2253, 0.0275, 0.0003], ["Al", 0.0231, 0.7223, 0.9897], ["Ga", 0.2461, 0.5245, 0.0038], ["Al", 0.521, 0.2379, 0.001], ["Ga", 0.7356, 0.0299, 0.0015], ["Al", 0.4643, 0.8817, 0.9711], ["Ga", 0.8053, 0.462, 0.004], ["Ga", 0.9913, 0.7961, 0.4664], ["O", 0.0419, 0.6717, 0.8263], ["Ga", 0.3185, 0.4483, 0.4803], ["Ga", 0.4763, 0.2648, 0.6584], ["O", 0.4759, 0.3327, 0.9657], ["Ga", 0.4763, 0.4897, 0.7008], ["O", 0.9493, 0.2923, 0.751], ["Ga", 0.2193, 0.3703, 0.8365], ["O", 0.1773, 0.4664, 0.79], ["O", 0.3263, 0.0043, 0.7744], ["O", 0.3998, 0.4554, 0.7495], ["Ga", 0.9091, 0.7624, 0.8455], ["Ga", 0.6711, 0.2882, 0.4902], ["Ga", 0.3885, 0.1809, 0.4897], ["O", 0.486, 0.0855, 0.731], ["O", 0.5425, 0.5051, 0.9051], ["O", 0.7529, 0.4594, 0.7404], ["Ga", 0.1782, 0.1557, 0.7935], ["O", 0.328, 0.5771, 0.604], ["O", 0.5846, 0.3755, 0.6816], ["O", 0.9363, 0.898, 0.8707], ["O", 0.0337, 0.945, 0.4641], ["Ga", 0.0429, 0.019, 0.6254], ["O", 0.9537, 0.6643, 0.6788], ["Ga", 0.2083, 0.9051, 0.7944], ["O", 0.7136, 0.819, 0.5421], ["Ga", 0.2562, 0.8019, 0.7095], ["O", 0.3147, 0.2941, 0.4614], ["O", 0.7814, 0.2867, 0.5326], ["O", 0.3955, 0.0278, 0.476], ["O", 0.7329, 0.783, 0.9072], ["Ga", 0.7531, 0.6383, 0.5801], ["Ga", 0.0822, 0.3108, 0.5628], ["Ga", 0.035, 0.9689, 0.7232], ["O", 0.1669, 0.5039, 0.4723], ["Ga", 0.6093, 0.7479, 0.8168], ["O", 0.711, 0.0293, 0.8781], ["Ga", 0.4373, 0.5912, 0.9319], ["O", 0.3578, 0.8317, 0.4486], ["O", 0.0262, 0.4563, 0.5437], ["O", 0.6153, 0.1313, 0.9804], ["O", 0.791, 0.514, 0.9493], ["Ga", 0.9268, 0.3018, 0.8369], ["O", 0.1914, 0.0606, 0.6054], ["O", 0.2094, 0.321, 0.6], ["Ga", 0.7789, 0.1359, 0.554], ["Ga", 0.5465, 0.8053, 0.7181], ["Ga", 0.0243, 0.4268, 0.7688], ["O", 0.4583, 0.3153, 0.6043], ["Ga", 0.1903, 0.6236, 0.6271], ["O", 0.2825, 0.2026, 0.8334], ["O", 0.0058, 0.9343, 0.5775], ["O", 0.9951, 0.9157, 0.6635], ["Ga", 0.6294, 0.0765, 0.7056], ["O", 0.938, 0.0964, 0.7196], ["Ga", 0.8358, 0.3615, 0.9288], ["O", 0.082, 0.2703, 0.8197], ["O", 0.7989, 0.0383, 0.6009], ["O", 0.7876, 0.0226, 0.9483], ["O", 0.618, 0.1319, 0.5697], ["O", 0.244, 0.2105, 0.744], ["O", 0.2097, 0.6629, 0.682], ["O", 0.0694, 0.172, 0.6572], ["O", 0.4455, 0.5244, 0.4644], ["O", 0.7561, 0.0247, 0.7811], ["O", 0.0253, 0.5878, 0.7466], ["O", 0.1177, 0.4, 0.7135], ["O", 0.0957, 0.019, 0.7811], ["Ga", 0.9938, 0.5262, 0.8576], ["O", 0.0799, 0.5029, 0.6407], ["Ga", 0.7866, 0.5635, 0.4778], ["Ga", 0.1652, 0.6369, 0.7921], ["Ga", 0.3426, 0.7453, 0.855], ["O", 0.4949, 0.7395, 0.9466], ["O", 0.9307, 0.4522, 0.8132], ["Ga", 0.6342, 0.035, 0.614], ["Ga", 0.5523, 0.3512, 0.9201], ["O", 0.7217, 0.1991, 0.7252], ["O", 0.576, 0.5962, 0.7966], ["O", 0.1991, 0.6724, 0.537], ["O", 0.674, 0.6342, 0.4442], ["Ga", 0.3197, 0.0727, 0.7192], ["O", 0.5889, 0.9106, 0.4715], ["Ga", 0.8611, 0.4211, 0.5548], ["Ga", 0.5668, 0.7975, 0.5694], ["O", 0.5124, 0.2141, 0.891], ["O", 0.1919, 0.7728, 0.76], ["O", 0.8231, 0.503, 0.6035], ["Ga", 0.3369, 0.4175, 0.5896], ["Ga", 0.3484, 0.8808, 0.5013], ["Ga", 0.9951, 0.2458, 0.6999], ["O", 0.7676, 0.7884, 0.814], ["Ga", 0.8439, 0.1603, 0.7613], ["O", 0.6864, 0.4329, 0.4685], ["O", 0.3123, 0.5011, 0.9527], ["O", 0.1946, 0.96, 0.7056], ["O", 0.5456, 0.9575, 0.9319], ["Ga", 0.4898, 0.2199, 0.5612], ["O", 0.121, 0.6153, 0.9678], ["Ga", 0.0826, 0.5554, 0.6941], ["Ga", 0.2021, 0.0765, 0.5503], ["O", 0.8263, 0.8049, 0.4586], ["Ga", 0.2187, 0.1944, 0.636], ["O", 0.8804, 0.3456, 0.6752], ["O", 0.343, 0.1641, 0.6693], ["Ga", 0.1961, 0.5661, 0.9209], ["Ga", 0.7352, 0.3489, 0.7032], ["Ga", 0.7056, 0.0899, 0.8297], ["Ga", 0.7693, 0.8741, 0.7613], ["Ga", 0.44, 0.2235, 0.8444], ["Ga", 0.6649, 0.5829, 0.75], ["Ga", 0.0735, 0.582, 0.5118], ["O", 0.5426, 0.1147, 0.8161], ["O", 0.348, 0.156, 0.5436], ["O", 0.104, 0.7446, 0.6074], ["O", 0.6711, 0.917, 0.7111], ["O", 0.934, 0.8555, 0.7459], ["O", 0.7044, 0.2751, 0.9196], ["Ga", 0.828, 0.9255, 0.9081], ["Ga", 0.8276, 0.6611, 0.929], ["Ga", 0.2749, 0.3638, 0.7262], ["O", 0.5471, 0.9075, 0.6073], ["Ga", 0.3508, 0.6331, 0.549], ["O", 0.0985, 0.1835, 0.533], ["Ga", 0.7305, 0.8989, 0.4923], ["O", 0.7906, 0.5567, 0.5322], ["Ga", 0.6426, 0.1054, 0.9246], ["O", 0.1144, 0.1329, 0.9816], ["O", 0.4046, 0.851, 0.7013], ["O", 0.8145, 0.208, 0.8156], ["Ga", 0.4267, 0.5166, 0.8008], ["O", 0.3588, 0.3961, 0.6775], ["O", 0.1306, 0.1497, 0.4314], ["O", 0.7568, 0.7138, 0.7407], ["O", 0.3471, 0.4692, 0.5371], ["O", 0.3132, 0.6612, 0.8992], ["O", 0.3253, 0.9343, 0.9721], ["O", 0.9996, 0.7385, 0.5186], ["O", 0.5193, 0.2686, 0.51], ["O", 0.5101, 0.778, 0.8583], ["O", 0.9094, 0.3345, 0.9771], ["Ga", 0.9153, 0.701, 0.7301], ["O", 0.5926, 0.1355, 0.6556], ["Ga", 0.1073, 0.8104, 0.5541], ["O", 0.2204, 0.9214, 0.5333], ["O", 0.9222, 0.7654, 0.9542], ["O", 0.5556, 0.8522, 0.7756], ["Ga", 0.5778, 0.8189, 0.9067], ["O", 0.1465, 0.48, 0.8754], ["O", 0.5955, 0.6487, 0.5862], ["Ga", 0.4868, 0.006, 0.7799], ["O", 0.9427, 0.3072, 0.592], ["O", 0.6974, 0.1766, 0.4541], ["Ga", 0.9664, 0.773, 0.638], ["O", 0.5486, 0.6334, 0.7124], ["O", 0.1036, 0.7003, 0.4376], ["O", 0.4289, 0.7735, 0.5368], ["O", 0.8188, 0.0092, 0.5225], ["O", 0.9303, 0.3736, 0.8853], ["Ga", 0.9366, 0.4232, 0.6311], ["O", 0.2529, 0.8678, 0.8428], ["O", 0.3257, 0.6406, 0.8121], ["O", 0.888, 0.6297, 0.879], ["O", 0.9462, 0.5512, 0.4686], ["O", 0.3916, 0.3923, 0.8339], ["Ga", 0.8422, 0.9026, 0.5686], ["O", 0.8445, 0.7646, 0.6022]]}, "structure_after_r2scan": {"lattice_angstrom": [[11.347, 0.0, 0.0], [0.0, 11.347, 0.0], [0.0, 0.0, 33.897]], "sites_fractional": [["Al", 0.0472, 0.024, 0.4245], ["Ga", 0.2378, 0.237, 0.4119], ["Al", 0.0566, 0.5383, 0.4322], ["Ga", 0.2438, 0.7521, 0.4126], ["Al", 0.4736, 0.9326, 0.4392], ["Ga", 0.7334, 0.224, 0.4063], ["Al", 0.5695, 0.5047, 0.4398], ["Ga", 0.7466, 0.7398, 0.4115], ["As", 0.1241, 0.391, 0.3796], ["As", 0.3901, 0.1144, 0.3817], ["As", 0.1282, 0.8881, 0.3734], ["As", 0.38, 0.6173, 0.3798], ["As", 0.6202, 0.3837, 0.3781], ["As", 0.887, 0.1119, 0.3778], ["As", 0.6117, 0.8754, 0.3801], ["As", 0.8912, 0.6202, 0.3775], ["Al", 0.0013, 0.2545, 0.3369], ["Ga", 0.2605, 0.008, 0.3349], ["Al", 0.0026, 0.753, 0.3349], ["Ga", 0.2547, 0.5047, 0.3356], ["Al", 0.4969, 0.2483, 0.3366], ["Ga", 0.7467, 0.9962, 0.3361], ["Al", 0.4948, 0.7462, 0.3361], ["Ga", 0.7557, 0.5041, 0.3357], ["As", 0.1246, 0.125, 0.2929], ["As", 0.3754, 0.375, 0.2929], ["As", 0.1246, 0.625, 0.2929], ["As", 0.3754, 0.875, 0.2929], ["As", 0.6246, 0.125, 0.2929], ["As", 0.8754, 0.375, 0.2929], ["As", 0.6246, 0.625, 0.2929], ["As", 0.8754, 0.875, 0.2929], ["Al", 0.0, 0.0, 0.2511], ["Ga", 0.25, 0.25, 0.2511], ["Al", 0.0, 0.5, 0.2511], ["Ga", 0.25, 0.75, 0.2511], ["Al", 0.5, 0.0, 0.2511], ["Ga", 0.75, 0.25, 0.2511], ["Al", 0.5, 0.5, 0.2511], ["Ga", 0.75, 0.75, 0.2511], ["As", 0.1246, 0.375, 0.2092], ["As", 0.3754, 0.125, 0.2092], ["As", 0.1246, 0.875, 0.2092], ["As", 0.3754, 0.625, 0.2092], ["As", 0.6246, 0.375, 0.2092], ["As", 0.8754, 0.125, 0.2092], ["As", 0.6246, 0.875, 0.2092], ["As", 0.8754, 0.625, 0.2092], ["Al", 0.0, 0.25, 0.1674], ["Ga", 0.25, 0.0, 0.1674], ["Al", 0.0, 0.75, 0.1674], ["Ga", 0.25, 0.5, 0.1674], ["Al", 0.5, 0.25, 0.1674], ["Ga", 0.75, 0.0, 0.1674], ["Al", 0.5, 0.75, 0.1674], ["Ga", 0.75, 0.5, 0.1674], ["As", 0.1246, 0.125, 0.1255], ["As", 0.3754, 0.375, 0.1255], ["As", 0.1246, 0.625, 0.1255], ["As", 0.3754, 0.875, 0.1255], ["As", 0.6246, 0.125, 0.1255], ["As", 0.8754, 0.375, 0.1255], ["As", 0.6246, 0.625, 0.1255], ["As", 0.8754, 0.875, 0.1255], ["Al", 0.0025, 0.9902, 0.0828], ["Ga", 0.2532, 0.2517, 0.0838], ["Al", 0.0061, 0.4962, 0.0842], ["Ga", 0.2508, 0.7487, 0.081], ["Al", 0.4989, 0.999, 0.0819], ["Ga", 0.7528, 0.2475, 0.0855], ["Al", 0.4974, 0.5044, 0.081], ["Ga", 0.7457, 0.7488, 0.0803], ["As", 0.1271, 0.3731, 0.0405], ["As", 0.3732, 0.1282, 0.0422], ["As", 0.1139, 0.863, 0.0371], ["As", 0.3879, 0.6433, 0.0374], ["As", 0.6332, 0.3694, 0.0423], ["As", 0.8802, 0.1236, 0.0451], ["As", 0.6123, 0.8718, 0.035], ["As", 0.888, 0.6198, 0.0402], ["Al", 0.0154, 0.2271, 0.0007], ["Ga", 0.2251, 0.0201, 0.0015], ["Al", 0.0173, 0.7154, 0.9901], ["Ga", 0.245, 0.5199, 0.0052], ["Al", 0.5219, 0.2287, 0.001], ["Ga", 0.7372, 0.0214, 0.0052], ["Al", 0.4621, 0.8664, 0.9746], ["Ga", 0.8019, 0.4517, 0.0065], ["Ga", 0.9887, 0.7897, 0.4667], ["O", 0.0282, 0.6573, 0.8282], ["Ga", 0.3137, 0.4397, 0.4809], ["Ga", 0.4646, 0.2478, 0.659], ["O", 0.4715, 0.3166, 0.9646], ["Ga", 0.4633, 0.4744, 0.7012], ["O", 0.9334, 0.281, 0.7524], ["Ga", 0.2042, 0.3595, 0.8374], ["O", 0.158, 0.4562, 0.7916], ["O", 0.3159, 0.9828, 0.7741], ["O", 0.3846, 0.4421, 0.7498], ["Ga", 0.8978, 0.7497, 0.8483], ["Ga", 0.6625, 0.2774, 0.4901], ["Ga", 0.3799, 0.1694, 0.4898], ["O", 0.4734, 0.0675, 0.7312], ["O", 0.5389, 0.4944, 0.9057], ["O", 0.7387, 0.443, 0.7415], ["Ga", 0.1593, 0.1447, 0.7948], ["O", 0.3176, 0.5603, 0.6055], ["O", 0.5716, 0.3576, 0.6832], ["O", 0.9297, 0.8802, 0.8756], ["O", 0.0317, 0.9387, 0.4655], ["Ga", 0.0274, 0.0086, 0.6247], ["O", 0.9413, 0.6525, 0.6792], ["Ga", 0.1943, 0.8919, 0.7953], ["O", 0.7078, 0.8031, 0.5419], ["Ga", 0.2421, 0.7836, 0.711], ["O", 0.3103, 0.2861, 0.4624], ["O", 0.7734, 0.2735, 0.5326], ["O", 0.3876, 0.0161, 0.477], ["O", 0.7243, 0.768, 0.9107], ["Ga", 0.7457, 0.6222, 0.5802], ["Ga", 0.0737, 0.296, 0.5631], ["Ga", 0.0186, 0.9526, 0.7206], ["O", 0.1621, 0.495, 0.4729], ["Ga", 0.5996, 0.7348, 0.8184], ["O", 0.6895, 0.0133, 0.8791], ["Ga", 0.4345, 0.5819, 0.9326], ["O", 0.3536, 0.8199, 0.4496], ["O", 0.0182, 0.4407, 0.5438], ["O", 0.6229, 0.1241, 0.9827], ["O", 0.7803, 0.4982, 0.9515], ["Ga", 0.9102, 0.2887, 0.8391], ["O", 0.1789, 0.0464, 0.6062], ["O", 0.1995, 0.3062, 0.6008], ["Ga", 0.7731, 0.1233, 0.5542], ["Ga", 0.5347, 0.7896, 0.7193], ["Ga", 0.0044, 0.4161, 0.771], ["O", 0.4475, 0.2974, 0.605], ["Ga", 0.1792, 0.6062, 0.6284], ["O", 0.2678, 0.1922, 0.8328], ["O", 0.9969, 0.917, 0.578], ["O", 0.9807, 0.9046, 0.6633], ["Ga", 0.6175, 0.0603, 0.7065], ["O", 0.9294, 0.0852, 0.7219], ["Ga", 0.8271, 0.3453, 0.9315], ["O", 0.0656, 0.2589, 0.8215], ["O", 0.7949, 0.0244, 0.6013], ["O", 0.792, 0.0049, 0.9514], ["O", 0.6134, 0.1217, 0.5715], ["O", 0.2308, 0.1935, 0.745], ["O", 0.1963, 0.6441, 0.6837], ["O", 0.057, 0.1577, 0.6583], ["O", 0.4406, 0.5173, 0.4654], ["O", 0.7436, 0.0104, 0.7833], ["O", 0.0044, 0.5693, 0.7464], ["O", 0.1048, 0.3815, 0.7137], ["O", 0.0834, 0.0061, 0.7832], ["Ga", 0.9813, 0.5114, 0.86], ["O", 0.0655, 0.4875, 0.6414], ["Ga", 0.7822, 0.552, 0.4778], ["Ga", 0.1534, 0.6251, 0.7951], ["Ga", 0.3355, 0.7356, 0.8559], ["O", 0.4913, 0.7299, 0.9469], ["O", 0.9139, 0.4395, 0.8158], ["Ga", 0.6299, 0.0217, 0.6147], ["Ga", 0.5452, 0.3378, 0.9187], ["O", 0.7098, 0.1826, 0.7264], ["O", 0.5636, 0.5835, 0.798], ["O", 0.1906, 0.6549, 0.5397], ["O", 0.6722, 0.6249, 0.4441], ["Ga", 0.3061, 0.0548, 0.7203], ["O", 0.5783, 0.8977, 0.4749], ["Ga", 0.8531, 0.4066, 0.5546], ["Ga", 0.5605, 0.7826, 0.5688], ["O", 0.5021, 0.2138, 0.8867], ["O", 0.1754, 0.757, 0.7615], ["O", 0.8117, 0.4851, 0.6036], ["Ga", 0.3279, 0.4016, 0.5904], ["Ga", 0.3438, 0.8685, 0.502], ["Ga", 0.9851, 0.2344, 0.7016], ["O", 0.7583, 0.7744, 0.8159], ["Ga", 0.8307, 0.1459, 0.7632], ["O", 0.6776, 0.424, 0.4701], ["O", 0.3083, 0.4932, 0.9539], ["O", 0.1803, 0.9416, 0.7068], ["O", 0.5433, 0.9488, 0.9368], ["Ga", 0.4818, 0.2037, 0.5615], ["O", 0.1136, 0.61, 0.9674], ["Ga", 0.0678, 0.5382, 0.695], ["Ga", 0.1946, 0.0604, 0.551], ["O", 0.8231, 0.7975, 0.4593], ["Ga", 0.2065, 0.1793, 0.6369], ["O", 0.8675, 0.33, 0.676], ["O", 0.3306, 0.1476, 0.6704], ["Ga", 0.1917, 0.5562, 0.9219], ["Ga", 0.7225, 0.3323, 0.7043], ["Ga", 0.6878, 0.0792, 0.8321], ["Ga", 0.757, 0.8605, 0.7633], ["Ga", 0.4251, 0.2165, 0.842], ["Ga", 0.6522, 0.5676, 0.7513], ["Ga", 0.0654, 0.5681, 0.512], ["O", 0.5282, 0.1058, 0.8145], ["O", 0.3393, 0.1414, 0.544], ["O", 0.0956, 0.73, 0.6091], ["O", 0.6594, 0.9013, 0.7123], ["O", 0.9195, 0.8419, 0.7453], ["O", 0.6986, 0.2574, 0.9198], ["Ga", 0.8471, 0.8864, 0.921], ["Ga", 0.8111, 0.6417, 0.9305], ["Ga", 0.2622, 0.3458, 0.726], ["O", 0.5456, 0.8928, 0.6068], ["Ga", 0.3436, 0.6183, 0.5508], ["O", 0.0878, 0.1656, 0.5347], ["Ga", 0.7236, 0.8856, 0.4925], ["O", 0.7877, 0.5452, 0.5323], ["Ga", 0.652, 0.0856, 0.9278], ["O", 0.1147, 0.1262, 0.9825], ["O", 0.391, 0.8311, 0.7034], ["O", 0.7992, 0.1954, 0.8171], ["Ga", 0.4136, 0.5057, 0.8005], ["O", 0.3468, 0.3798, 0.6779], ["O", 0.1289, 0.1443, 0.4333], ["O", 0.7434, 0.6989, 0.7428], ["O", 0.3417, 0.4553, 0.5381], ["O", 0.3091, 0.649, 0.8995], ["O", 0.3238, 0.9211, 0.975], ["O", 0.9948, 0.7264, 0.5186], ["O", 0.5125, 0.253, 0.5108], ["O", 0.5019, 0.7724, 0.8596], ["O", 0.9054, 0.3253, 0.979], ["Ga", 0.9, 0.6865, 0.7303], ["O", 0.5823, 0.1185, 0.6563], ["Ga", 0.1013, 0.7945, 0.5551], ["O", 0.2149, 0.9054, 0.5346], ["O", 0.9114, 0.7564, 0.9537], ["O", 0.5462, 0.8372, 0.7768], ["Ga", 0.573, 0.818, 0.9077], ["O", 0.1365, 0.4688, 0.877], ["O", 0.588, 0.6337, 0.586], ["Ga", 0.4753, 0.9909, 0.7804], ["O", 0.9333, 0.2907, 0.5921], ["O", 0.6883, 0.1672, 0.4536], ["Ga", 0.9566, 0.7592, 0.6383], ["O", 0.5373, 0.6173, 0.7135], ["O", 0.0995, 0.6924, 0.4388], ["O", 0.4203, 0.7591, 0.5381], ["O", 0.8103, 0.9956, 0.5233], ["O", 0.9192, 0.3601, 0.8873], ["Ga", 0.9242, 0.4051, 0.6315], ["O", 0.2378, 0.8518, 0.8436], ["O", 0.3145, 0.6293, 0.8132], ["O", 0.8769, 0.6154, 0.8814], ["O", 0.9416, 0.537, 0.4691], ["O", 0.375, 0.3833, 0.8332], ["Ga", 0.8342, 0.8869, 0.5686], ["O", 0.8354, 0.7489, 0.6026]]}, "definitions": "The barrier for holes is the channel's valence edge less the insulator's, and that for electrons is the insulator's conduction edge less the channel's. By our own rule, the glass's valence edge passes over one filled level for every 20 anions, which in oxides usually puts it 0.2 to 0.7 eV under the highest, and with nitrogen can put it further. Its conduction edge passes over up to as many empty levels that are spread over fewer than ten atoms.", "run_times": ["r²SCAN and HSE06 on the channel's crystal in our DFT code (8 atoms): 41 s on 16 vCPUs (AMD EPYC).", "melt, quench and vibrations of the glass with PET-MAD, 6 runs (125 atoms): 2,142 to 2,286 s each on 4 vCPUs (AMD EPYC).", "r²SCAN relaxation of the glass in our DFT code, 6 runs (125 atoms): 135 to 645 s each on 16 vCPUs (AMD EPYC, Intel Xeon).", "levels of the glass in our DFT code, once with HSE06 and twice with dielectric-dependent PBE0, 6 runs (125 atoms): 434 to 827 s each on 16 vCPUs (AMD EPYC).", "melt and quench of the insulator on the channel with PET-MAD, 10 runs (255 atoms): 615 to 2,002 s each on 16 vCPUs (AMD EPYC, Intel Xeon).", "r²SCAN relaxation of the stack in our DFT code, 10 runs (255 atoms): 209 to 672 s each on 16 vCPUs (AMD EPYC, Intel Xeon)."]}